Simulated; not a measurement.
{"formula": "HoNbO4", "space_group": "C2/c", "property": "large polarons", "method": {"name": "r²SCAN, by Fröhlich's model and Feynman's solution of it, from the band masses, the Born charges and the vibrations at Γ", "program": "our DFT code", "known_error": "In our tests on six simple semiconductors and halides, the electrons' coupling lay within 20% of the value that follows from measurements in five (listed by Devreese, arXiv:cond-mat/0004497) and was half of it in CuCl (whose measured phonon we took from memory), and holes, edges of d or f bands and compounds of Pb, Bi or Po weren't tested; none of those tests used our PAW files with 4f in the core."}, "notes": ["With 4f held in the core, the band edges are those of the other electrons, and the real crystal may have a 4f level between them.", "Masses are in electron masses, at the polar phonons' energy from each band edge, and α is the Fröhlich coupling. The model leaves out short-range forces, which can trap a carrier whatever its α.", "Here k is in the reciprocal vectors of the cell that is given.", "The remaining notes are on the crystal's structure and ground state.", "Ho is calculated as trivalent, with its 4f electrons held in the core, so their moment and levels are left out. Its PAW file is pslibrary's, regenerated with an added f projector that was set by agreement with VASP.", "The gap in r²SCAN is usually too narrow, but the 4f levels that are left out, above all Pr's and Tb's, can really lie inside a wide gap, and make the real one narrower still."], "values": {"electron_frohlich_coupling": null, "electron_polaron_binding_meV": null, "electron_polaron_mass_m_e": null, "hole_frohlich_coupling": 3.81, "hole_polaron_binding_meV": 272, "hole_polaron_mass_m_e": 6.7, "mean_longitudinal_polar_phonon_meV": 67}, "structure": {"cell": {"a": 7.057, "b": 10.915, "c": 5.078, "beta": 131.96}, "sites": [["Ho", "4e", 0, 0.1283, 0.25], ["Nb", "4e", 0, 0.6088, 0.25], ["O", "8f", 0.162, 0.2888, 0.662], ["O", "8f", 0.2484, 0.4677, 0.2034]], "relaxed_in": "r²SCAN", "starting_structure": "a calculated one from the Materials Project"}, "ground_state": {"method": "r²SCAN", "program": "our DFT code", "energy_above_hull_meV_per_atom": 0, "magnetic_order_without_4f_moments": "none"}, "notes_on_the_results": {"notes": ["ε∞ is 4.51 and ε₀ is 19.4, and 1/ε∞ − 1/ε₀, as a mean over directions, is 0.168. The longitudinal polar modes that screen most lie between 32 and 103 meV. One mean stands for them only roughly.", "Electrons, at a point near k = (0.1, 0, 0.4): the conductivity mass is 2.1, and α uses ⟨√m⟩² = 2.1. Summed over the polar modes, α is 3.55, and with a mean phonon of 68 meV the length √(ħ/2mω) is 5.2 Å. The polaron is bound by 252 meV, and its mass is 5.0. By direction and band, the masses run from about 1.3 to 5.1 or more, so one mass stands for them only roughly. So heavy a carrier, with so short a length, may really be a small polaron, which this model doesn't describe. None of these numbers for the electrons counts as a value, since in r²SCAN another valley at the zone-boundary point k = (0, 1, 0), or a flat stretch of the band, lies within 0.05 eV of their edge, and the model leaves that out.", "Holes, at Γ: the conductivity mass is 2.3, and α uses ⟨√m⟩² = 2.4. Summed over the polar modes, α is 3.81, and with a mean phonon of 68 meV the length √(ħ/2mω) is 4.8 Å. The polaron is bound by 272 meV, and its mass is 6.7. With the band's anisotropy, the coupling adds to the polaron's mass, to first order, as α = 4.63 would in a round band. By direction and band, the masses run from about 0.98 to 7.2 or more, so one mass stands for them only roughly. So heavy a carrier, with so short a length, may really be a small polaron, which this model doesn't describe. The band is no ellipsoid, and by a rough estimate its warping could change the polaron's mass by a tenth to a fifth. Another valley at a point near k = (0.32, 1, −0.35), 0.13 eV further from the gap, is left out.", "Each band within 0.12 eV of an edge is calculated out to 0.4 Å⁻¹ from it, and interpolated smoothly between the calculated directions. The conductivity mass is from the carriers' mean squared speed in those bands, by Boltzmann's weights. Their kT is set to two fifths of the phonons' energy, so that a parabolic band's current would be carried at that energy.", "For the coupling and the range of masses, a band is taken as a parabola in each direction, which understates α and the polaron's mass where it flattens further out. Where it doesn't reach the phonons' energy, the parabola is fitted where it comes nearest to that, and is rough. In the coupling, a split-off band counts by its Boltzmann factor at 300 K, or is left out if it's over 0.04 eV away and flat in some direction. A polaron's mass is the conductivity mass times the factor that Feynman's whole solution gives for the ellipsoid that best fits its band."]}, "run_times": {"this_property": ["Our DFT code, r²SCAN DFPT Γ-point phonons, permittivity and Born charges with their ground state (12 atoms, 75 k-points, 144-point k-mesh for the field's response in a reduced basis, 672-point k-mesh for the sum of the electric susceptibility): 14 min on 4 vCPUs (Intel Xeon 6975P-C).", "Our DFT code, r²SCAN single point with band energies (12 atoms, 75 k-points, bands at 197 k-points): 9 s on 16 vCPUs (Intel Xeon).", "Our DFT code, r²SCAN single point with band energies, 8 runs (12 atoms, 75 k-points): from 9 s (bands at 15 k-points) to 23 s (bands at 105 k-points) on 4 vCPUs (Intel Xeon), summing to 94 s.", "Together these used 65 vCPU-minutes."]}}